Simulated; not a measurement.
{"formula": "KInMo2O8", "space_group": "Pnma", "property": "orbital make-up of the electronic states", "method": {"name": "r²SCAN, with Löwdin's projections of the states", "program": "our DFT code", "known_error": "In our tests on 61 crystals, our DFT code and VASP agreed within 0.05 eV on a centre and 1 point on a share nine times in ten, but another choice of orbitals often changes a share by 10 to 60% of itself, and typically moves a centre by 0.1 eV, or by 0.3 for an early metal's d and 0.7 for a metal's p."}, "notes": ["Our DFT code projects the states on free atoms' orbitals, made orthogonal by Löwdin's method, and our own script averages over energy, so counts and shares are approximate.", "A shell's centre is the mean energy of the middle 80% of its filled states, over all its element's atoms, and its marks are the means around their 10% and 90% points. Its count includes its share of the bonds, so a formally empty shell has one too.", "What a shell has below the lowest energy that is counted, as in the 2s bands of N, O and F, is left out, so its count can be short.", "Energies are from the valence-band top, and states are counted down to −12 eV, or −17 for K 3p and In 5s. A shell may have gaps between its marks, so its centre is a mean and needn't be a level. Weight in a distant band can pull a mark far out, and the centre too.", "The shares of the highest filled and the lowest empty state are means over any states that are degenerate with them. Those within 0.3 eV can differ, since a flatter band nearby can outweigh that state.", "The rest of the states lies in shells that aren't named, such as most elements' outer s, or in no orbital, as between the atoms. Most metals' empty p shells aren't projected on, so their neighbours' counts and shares take in part of that weight.", "These states are calculated without spin–orbit coupling, which would split In 5p.", "The remaining notes are on the crystal's structure and ground state.", "In a wide-gap oxide of Ti, V, Nb, Ta, Mo or W, the gap in r²SCAN is typically 0 to 15% below the measured edge of absorption, by our tests."], "values": {"filled_shells": {"K 3p": {"electrons_per_atom": 6.0, "centre_eV": -10.94, "lower_mark_eV": -11.0, "upper_mark_eV": -10.9}, "In 5s": {"electrons_per_atom": 0.5, "centre_eV": -5.22, "lower_mark_eV": -5.5, "upper_mark_eV": -2.9}, "In 5p": {"electrons_per_atom": 0.7, "centre_eV": -3.59, "lower_mark_eV": -4.4, "upper_mark_eV": -1.2}, "Mo 4d": {"electrons_per_atom": 3.4, "centre_eV": -3.42, "lower_mark_eV": -4.5, "upper_mark_eV": -2.5}, "O 2p": {"electrons_per_atom": 4.8, "centre_eV": -1.75, "lower_mark_eV": -4.1, "upper_mark_eV": -0.3}}, "shares_within_0.3_eV_of_the_valence_band_top_percent": {"O 2p": 97, "Mo 4d": 1, "the rest": 2}, "shares_within_0.3_eV_of_the_conduction_band_bottom_percent": {"Mo 4d": 51, "O 2p": 28, "In 5s": 10, "In 5p": 2, "the rest": 9}, "shares_of_the_highest_filled_state_percent": {"O 2p": 98, "the rest": 2}, "shares_of_the_lowest_empty_state_percent": {"Mo 4d": 51, "O 2p": 25, "In 5s": 13, "In 5p": 1, "the rest": 10}}, "structure": {"cell": {"a": 14.821, "b": 5.878, "c": 8.781}, "sites": [["K", "4c", 0.1262, 0.25, 0.0503], ["In", "4c", 0.3937, 0.25, 0.1961], ["Mo", "4c", 0.2171, 0.25, 0.4977], ["Mo", "4c", 0.4609, 0.25, 0.7844], ["O", "4c", 0.14, 0.25, 0.3528], ["O", "4c", 0.3262, 0.25, 0.4095], ["O", "4c", 0.3516, 0.25, 0.7201], ["O", "4c", 0.4652, 0.25, 0.985], ["O", "8d", 0.0188, 0.0069, 0.7922], ["O", "8d", 0.198, 0.503, 0.6057]], "relaxed_in": "r²SCAN", "starting_structure": "a measured one from the Crystallography Open Database"}, "ground_state": {"method": "r²SCAN", "program": "our DFT code", "energy_above_hull_meV_per_atom": 0, "magnetic_order": "none"}, "notes_on_the_results": {"notes": ["The highest energy at which K 3p holds most of the states is −10.85 eV, and the next band begins 5.30 eV above that."]}, "run_times": {"this_property": ["Our DFT code, r²SCAN single point with density of states (48 atoms, 45 k-points, 280-point k-mesh for the density of states): 2.2 min on 16 vCPUs (AMD EPYC)."]}}